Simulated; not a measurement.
{"formula": "Mg3ZnS4", "space_group": "P-43m", "property": "point defect", "of": {"defect": "Li on Zn's site"}, "method": {"name": "HSE06 supercell at one k-point, with the atoms held where r²SCAN left them after a search in PBEsol, and corrected for its size", "program": "VASP 6.6.1, with our DFT code for the band gap and the permittivities, and pydefect 0.10.1 for the correction", "known_error": "Only two deep acceptors' levels were checked, which were 0.06 and 0.13 eV deeper than measured; it binds localised holes less deeply than our study in r²SCAN, by up to 2 eV in the widest gaps."}, "notes": ["This Li has no valence electron left to give once the defect's charge is −1, so at +1 the further holes are on the host's atoms. Only the nearest neighbours are listed, so longer bonds may be left out.", "The remaining notes are on the crystal's structure and ground state.", "The gap in r²SCAN is typically 20 to 30% too narrow, by our tests."], "caution": "Some of these results are doubtful; see the notes after them.", "structure": {"cell": {"a": 5.594}, "sites": [["Mg", "3c", 0, 0.5, 0.5], ["Zn", "1a", 0, 0, 0], ["S", "4e", 0.2437, 0.2437, 0.2437]], "relaxed_in": "r²SCAN", "starting_structure": "a calculated one from the Alexandria database"}, "values": {"host_band_gap_eV": 4.1, "stable_charges": null, "transition_levels": [{"charges": "+1/-1", "above_valence_band_eV": null, "below_conduction_band_eV": null}]}, "ground_state": {"method": "r²SCAN", "program": "our DFT code", "energy_above_hull_meV_per_atom": 35, "magnetic_order": "none"}, "notes_on_the_results": {"notes": ["Charges from +3 to −1 were calculated, in a supercell of 48 atoms whose images lie 9.7 Å apart. There, at one mean-value k-point, away from Γ, VASP relaxed 15 defect structures with PBEsol, and then, with r²SCAN, the best at each charge that the defect held. A relaxation stops, often at its first step in the second functional, once it is predicted to gain under 4 meV more in the first or 8 meV in the second, and that gain is counted. One that runs out of steps may have up to 50 meV left. The size correction (after Kumagai and Oba) uses a static permittivity of 6.8.", "VASP then ran HSE06 on three of the defect's structures and on the perfect cell, with the atoms held. Those are the states that were stable in r²SCAN or might become so, and the hybrid hasn't tested any other charge. The valence-band top is the perfect cell's highest level, moved by r²SCAN's step from its k-point to the true top, and the gap of 4.1 eV is HSE06's by our DFT code.", "As the Fermi level rises through the gap, the defect's charge seems to go from +1 to −1. (+1/−1) isn't settled: at a charge of 0, the study in r²SCAN, with self-interaction taken out, traps its hole, and the hybrid binds it less than that study does, and by under 0.6 eV if at all, on a structure from that study. Whatever that state's energy, the charges +1 and −1 cross 0.67 eV above the valence-band top and 3.43 eV below the conduction-band bottom, so the acceptor level is at least that deep. The charge of +1 may not be stable at all, since the state at a charge of 0 may lie lower.", "Counting from the valence-band top, the study from r²SCAN's energies, in the same gap, has (+1/0) unsettled at 0.02 eV; (0/−1) at 1.07 eV. That study's energy at a charge of 0 isn't plain r²SCAN's, whose self-interaction tends to spread a carrier. The trapped hole's energy is taken from its orbital, as calculated in the same structure without that carrier.", "At a charge of −1, it has 4 S at 2.45 Å, where Zn had 4 S at 2.36 Å. At a charge of +1, it has 4 S at 2.33 to 2.46 Å, where Zn had 4 S at 2.36 Å, and lies 0.5 Å off the site, and 2 S atoms have moved 0.9 Å off their sites, and two S have formed a bond of 2.14 Å.", "With self-interaction taken out, the study in r²SCAN traps a hole 1.07 eV from the valence-band top, at a charge of 0. Methods can differ by half an eV or more on such a carrier, even on one structure.", "These further numbers aren't settled. A state at a charge of 0 isn't counted, since a carrier is bound less than in r²SCAN with its self-interaction taken out. If it is counted, then by HSE06's own states, at +1, 0 and −1, the metastable (0/−1) lies 0.53 eV above the valence-band top.", "HSE06 often makes so wide a gap too narrow, by a few tenths of an eV or, in the widest, by over 2 eV, so levels may lie further from one edge or both than is given, and one just inside the true gap may be missed."]}, "run_times": {"this_property": ["Our DFT code, r²SCAN single point (8 atoms, 54 k-points): 2 s on 4 vCPUs (AMD EPYC 9R45).", "Our DFT code, HSE06 single point (8 atoms, 32 k-points): 11 s on 16 vCPUs (AMD EPYC).", "Our DFT code, r²SCAN single point with band energies (8 atoms, 108 k-points, bands at 4 k-points): 6 s on 4 vCPUs (AMD EPYC).", "Our DFT code, r²SCAN DFPT Γ-point phonons, permittivity and Born charges with their ground state (8 atoms, 54 k-points, further k-points of its own for the field's response): 38 s on 4 vCPUs (AMD EPYC).", "pydefect, finite-size charge corrections, 21 runs: 2 to 3 s each on 4 vCPUs (AMD EPYC), summing to 49 s.", "Its runs, timed or not, include those on the perfect crystal, and the semilocal search for the defect's structures."]}}